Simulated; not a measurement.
{"formula": "NaBa2IO6", "space_group": "Fm-3m", "property": "orbital make-up of the electronic states", "method": {"name": "r²SCAN, with Löwdin's projections of the states", "program": "our DFT code", "known_error": "In our tests on 61 crystals, our DFT code and VASP agreed within 0.05 eV on a centre and 1 point on a share nine times in ten, but another choice of orbitals often changes a share by 10 to 60% of itself, and typically moves a centre by 0.1 eV, or by 0.3 for an early metal's d and 0.7 for a metal's p."}, "notes": ["Our DFT code projects the states on free atoms' orbitals, made orthogonal by Löwdin's method, and our own script averages over energy, so counts and shares are approximate.", "A shell's centre is the mean energy of the middle 80% of its filled states, over all its element's atoms, and its marks are the means around their 10% and 90% points. Its count includes its share of the bonds, so a formally empty shell has one too.", "What a shell has below the lowest energy that is counted, as in the 2s bands of N, O and F, is left out, so its count can be short.", "Energies are from the valence-band top, and states are counted down to −12 eV, or −17 for Ba 5p. A shell may have gaps between its marks, so its centre is a mean and needn't be a level. Weight in a distant band can pull a mark far out, and the centre too.", "The shares of the highest filled and the lowest empty state are means over any states that are degenerate with them. Those within 0.3 eV can differ, since a flatter band nearby can outweigh that state.", "The empty d shell of Ba is projected on for the shares, and not for the counts.", "The d shell of Ba is wide enough to take in part of the neighbours' states, so its weight in the filled states can be too high.", "These states are calculated without spin–orbit coupling, which would split Ba 5p and I 5p.", "The remaining notes are on the crystal's structure and ground state.", "The gap in r²SCAN is typically 20 to 30% too narrow, by our tests."], "caution": "Some of these results are doubtful; see the notes after them.", "structure": {"cell": {"a": 8.344}, "sites": [["Na", "4a", 0, 0, 0], ["Ba", "8c", 0.25, 0.25, 0.25], ["I", "4b", 0.5, 0.5, 0.5], ["O", "24e", 0.2744, 0, 0]], "relaxed_in": "r²SCAN", "starting_structure": "a calculated one from the Materials Project"}, "values": {"filled_shells": {"Ba 5p": {"electrons_per_atom": 5.9, "centre_eV": -10.5, "lower_mark_eV": -10.8, "upper_mark_eV": -9.7}, "I 5p": {"electrons_per_atom": 1.4, "centre_eV": -5.6, "lower_mark_eV": -5.9, "upper_mark_eV": -5.4}, "O 2p": {"electrons_per_atom": 5.2, "centre_eV": -1.9, "lower_mark_eV": -5.3, "upper_mark_eV": -0.3}}, "shares_within_0.3_eV_of_the_valence_band_top_percent": {"O 2p": 97, "Ba 5d": 2, "the rest": 1}, "shares_within_0.3_eV_of_the_conduction_band_bottom_percent": {"O 2p": 46, "the rest": 54}, "shares_of_the_highest_filled_state_percent": {"O 2p": 99, "the rest": 1}, "shares_of_the_lowest_empty_state_percent": {"O 2p": 43, "the rest": 57}}, "ground_state": {"method": "r²SCAN", "program": "our DFT code", "energy_above_hull_meV_per_atom": 0, "magnetic_order": "none"}, "notes_on_the_results": {"notes": ["The highest energy at which Ba 5p holds most of the states is −10.20 eV, with no empty range between that and the next filled states.", "The rest of the states lies in shells that aren't named, such as most elements' outer s, or in no orbital, as between the atoms. At the conduction-band bottom it is so large that the named shells are a poor description. Most metals' empty p shells aren't projected on, so their neighbours' counts and shares take in part of that weight."]}, "run_times": {"this_property": ["Our DFT code, r²SCAN single point with density of states, 2 runs (10 atoms, 5×5×5 k-mesh, 12×12×12 k-mesh for the density of states): 6 to 8 s each on 16 vCPUs (AMD EPYC).", "Of these, the runs added for the analysis of the shells (methods run: r²SCAN) used 2.1 vCPU-minutes.", "Of these, the runs added for the analysis of the band edges (methods run: r²SCAN) used 96 vCPU-seconds.", "A calculation may also rest on runs that weren't added for it."]}}